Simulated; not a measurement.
{"formula": "CuNbTe2", "space_group": "P2_1/m", "property": "shifts of the vibrations at Γ with pressure", "method": {"name": "harmonic modes at Γ, from force constants by perturbation theory in r²SCAN, in cells with 2% less and more volume, with the shape and atoms relaxed", "program": "The DFT code, with our own scripts for the modes and their slopes", "known_error": "In our only test on a metal, Sb, the slope was nearly twice the measured one, while in 14 insulators without moments, half of 62 measured slopes, all under 10 cm⁻¹ per GPa, were met within 0.4."}, "notes": ["A Grüneisen parameter is −d ln ν/d ln V, and a slope is that times the frequency over the bulk modulus, both at zero pressure and 0 K.", "In our tests, two codes' Grüneisen parameters differed by up to 0.15 for lines above 170 cm⁻¹, and mostly by up to 0.4 for those from 90 to 150, and none under 90 was compared. For a line near 90 cm⁻¹ that pressure softens fast, they were −5.9 and −4.4.", "In our tests on 20 non-magnetic metals in r²SCAN, 1.5 times the k-points along each axis changed the highest line's Grüneisen parameter by 3% or less in 18, and by 10 and 14% in the other two.", "The cell's angles change too, so the axes' changes needn't add up to the volume's.", "The k-points can move a metal's low modes far: in our tests a denser mesh raised one by half in one metal, and made a large imaginary one real in another.", "The values leave out spin–orbit coupling."], "caution": "Some of these results are doubtful; see the notes after them.", "structure": {"cell": {"a": 6.784, "b": 3.851, "c": 7.32, "beta": 108.41}, "sites": [["Cu", "2e", 0.1032, 0.25, 0.092], ["Nb", "2e", 0.3262, 0.25, 0.5059], ["Te", "2e", 0.506, 0.25, 0.2134], ["Te", "2e", 0.9941, 0.25, 0.7088]], "relaxed_in": "r²SCAN", "starting_structure": "a calculated one from the Materials Project"}, "values": {"highest_mode_slope_cm-1_per_GPa": 2.2, "highest_mode_gruneisen_parameter": 0.59, "least_gruneisen_parameter_of_modes_from_50_cm-1": 0.59, "modes": [{"frequency_cm-1": 70, "symmetry": "Bg", "allowed_in": "Raman", "gruneisen_parameter": 3.5, "slope_cm-1_per_GPa": 3.6, "kinetic_energy_and_motion": "Te 61%, Nb 39%"}, {"frequency_cm-1": 72, "symmetry": "Ag", "allowed_in": "Raman", "gruneisen_parameter": 1.6, "slope_cm-1_per_GPa": 1.7, "kinetic_energy_and_motion": "Te 57%, Cu 36%"}, {"frequency_cm-1": 84, "symmetry": "Au", "allowed_in": "infrared", "gruneisen_parameter": 1.1, "slope_cm-1_per_GPa": 1.3, "kinetic_energy_and_motion": "Te 53%, Cu 37%"}, {"frequency_cm-1": 87, "symmetry": "Bu", "allowed_in": "infrared", "gruneisen_parameter": 2.2, "slope_cm-1_per_GPa": 2.8, "kinetic_energy_and_motion": "Te 66%, Cu 20%"}, {"frequency_cm-1": 107, "symmetry": "Ag", "allowed_in": "Raman", "gruneisen_parameter": 1.2, "slope_cm-1_per_GPa": 1.9, "kinetic_energy_and_motion": "Te 90%"}, {"frequency_cm-1": 111, "symmetry": "Bg", "allowed_in": "Raman", "gruneisen_parameter": 1.1, "slope_cm-1_per_GPa": 1.7, "kinetic_energy_and_motion": "Te 86%"}, {"frequency_cm-1": 121, "symmetry": "Bu", "allowed_in": "infrared", "gruneisen_parameter": 1.0, "slope_cm-1_per_GPa": 1.8, "kinetic_energy_and_motion": "Cu 53%, Te 33%"}, {"frequency_cm-1": 135, "symmetry": "Ag", "allowed_in": "Raman", "gruneisen_parameter": 1.7, "slope_cm-1_per_GPa": 3.4, "kinetic_energy_and_motion": "Cu 54%, Te 40%; stretches Cu–Te"}, {"frequency_cm-1": 147, "symmetry": "Au", "allowed_in": "infrared", "gruneisen_parameter": 1.5, "slope_cm-1_per_GPa": 3.2, "kinetic_energy_and_motion": "Te 53%, Cu 47%; stretches Cu–Te"}, {"frequency_cm-1": 149, "symmetry": "Ag", "allowed_in": "Raman", "gruneisen_parameter": 1.4, "slope_cm-1_per_GPa": 3.0, "kinetic_energy_and_motion": "Te 80%"}, {"frequency_cm-1": 149, "symmetry": "Ag", "allowed_in": "Raman", "gruneisen_parameter": 1.7, "slope_cm-1_per_GPa": 3.7, "kinetic_energy_and_motion": "Te 91%; stretches Cu–Te"}, {"frequency_cm-1": 158, "symmetry": "Bu", "allowed_in": "infrared", "gruneisen_parameter": 1.8, "slope_cm-1_per_GPa": 4.1, "kinetic_energy_and_motion": "Te 58%, Cu 25%, Nb 17%; stretches Cu–Te"}, {"frequency_cm-1": 171, "symmetry": "Bg", "allowed_in": "Raman", "gruneisen_parameter": 1.2, "slope_cm-1_per_GPa": 3.0, "kinetic_energy_and_motion": "Nb 58%, Te 36%"}, {"frequency_cm-1": 172, "symmetry": "Bu", "allowed_in": "infrared", "gruneisen_parameter": 1.47, "slope_cm-1_per_GPa": 3.7, "kinetic_energy_and_motion": "Te 53%, Cu 40%; stretches Cu–Te"}, {"frequency_cm-1": 183, "symmetry": "Ag", "allowed_in": "Raman", "gruneisen_parameter": 1.9, "slope_cm-1_per_GPa": 5.1, "kinetic_energy_and_motion": "Cu 86%; stretches Cu–Te"}, {"frequency_cm-1": 184, "symmetry": "Bu", "allowed_in": "infrared", "gruneisen_parameter": 1.47, "slope_cm-1_per_GPa": 4.0, "kinetic_energy_and_motion": "Nb 36%, Te 34%, Cu 29%; stretches Cu–Te"}, {"frequency_cm-1": 186, "symmetry": "Bg", "allowed_in": "Raman", "gruneisen_parameter": 1.66, "slope_cm-1_per_GPa": 4.6, "kinetic_energy_and_motion": "Cu 80%, Te 18%; stretches Cu–Te"}, {"frequency_cm-1": 187, "symmetry": "Au", "allowed_in": "infrared", "gruneisen_parameter": 0.64, "slope_cm-1_per_GPa": 1.8, "kinetic_energy_and_motion": "Nb 67%, Te 32%"}, {"frequency_cm-1": 223, "symmetry": "Ag", "allowed_in": "Raman", "gruneisen_parameter": 0.97, "slope_cm-1_per_GPa": 3.2, "kinetic_energy_and_motion": "Nb 77%, Te 22%"}, {"frequency_cm-1": 236, "symmetry": "Ag", "allowed_in": "Raman", "gruneisen_parameter": 0.85, "slope_cm-1_per_GPa": 3.0, "kinetic_energy_and_motion": "Nb 82%"}, {"frequency_cm-1": 252, "symmetry": "Bu", "allowed_in": "infrared", "gruneisen_parameter": 0.59, "slope_cm-1_per_GPa": 2.2, "kinetic_energy_and_motion": "Nb 67%, Te 32%"}], "bulk_modulus_GPa": 68, "percent_change_of_axes_for_1_percent_of_volume": {"a": 0.4, "b": 0.33, "c": 0.36}}, "ground_state": {"method": "r²SCAN", "program": "dft", "energy_above_hull_meV_per_atom": 24, "magnetic_order": "none"}, "notes_on_the_results": {"notes": ["If it's really a metal, free electrons largely hide the infrared lines.", "A separate calculation of its harmonic spectrum, by frozen waves, found no imaginary mode at its own wavevectors."]}, "run_times": {"this_property": ["r²SCAN relaxation in a fixed cell, 9 runs (8 atoms, 490 k-points): from 11 s (3 steps) to 43 s (5 steps) on 16 vCPUs, summing to 3.6 min.", "r²SCAN DFPT Γ-point phonons with their ground state, 3 runs (8 atoms, 490 k-points): 12 to 30 min each on 16 vCPUs, summing to 61 min.", "Together these used 17 vCPU-hours."]}}